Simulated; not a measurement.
{"step": "ZrCp2Cl2* + Al(C2H5)2* → ZrCp2Cl* + Al(C2H5)2Cl*", "abbreviations": {"Cp": "cyclopentadienyl, C5H5"}, "face": "D0₂₃-ZrAl₃(110)", "about": "Part of a network of reactions for the thermal atomic layer deposition of ZrAl3 on itself. The slab was cut from the crystal at rev-vdW-DF2's lattice (a = 4.007, c = 17.296 Å), and is 8.6 Å thick, with its lowest 57% of atoms held and Al outermost. In rev-vdW-DF2 it had the lowest surface energy of 26 endings of 5 low-index faces that aren't polar, each in its smallest cell, at chemical potentials midway between those of the film's equilibria with its two neighbouring solids. In rev-vdW-DF2's tests of this slab with Cl, CO and an adatom, a finer k-mesh than the energies' moved an energy of adsorption by up to 0.03 eV (1.9%), a wider cell (where the site was the same) by 0.01 eV (0.7%), and more held layers by 0.05 eV (3.6%), where the percentages are of those energies' mean size. The film is taken to be this form of the crystal, though it may grow in another, or be amorphous.", "method": "Plane-wave PAW DFT in our DFT code. rev-vdW-DF2 made the structures and vibrations, from starts that learned potentials proposed, and r²SCAN+rVV10, optB88-vdW and RPBE are single points on those structures. optB88-vdW is close kin to rev-vdW-DF2, so their agreement shows little, and RPBE has no dispersion, so it binds large fragments too weakly. A star marks what is adsorbed. Each fragment is alone in its cell on a clean face, where a film that grows is crowded and rough. Energies are electronic, with no zero-point energy unless they say so. The slab is Al110Zr30, with its lowest 80 atoms held, in a cell of 2.45 nm² by 27.5 Å, with a dipole correction. Its k-mesh is 2×2 shifted for structures and 2×2 shifted for energies, which are extrapolated from a Gaussian smearing of 0.2 eV. Each energy had a search for lower electronic states. rev-vdW-DF2's also tested for a magnet, and the other methods have spin only where it found one. Wavenumbers are with the slab held still, so by the reduced mass the stretch of a bond to one of its atoms is too low, by up to about half where that atom is much the lighter. Reactants and products are each at their lowest found, and apart, from runs that aren't among those timed here. For a metal complex that any cycle doses, a whole silane, H2, O2, O3 and N2O, that is only among the forms in which it lands from the gas. Atoms count as bonded within 1.22 times the sum of their covalent radii plus 0.1 Å, and hollows of different stacking aren't told apart.", "search": "The learned potential PET-MAD began 18 scans and 40 guesses with the bonds half made, and refined the lowest, which it also tried at 24 other places. Another learned potential climbed from 32 copies of the lowest tops. DFT tried 4 of the lowest paths, and a lower one may exist. Moves between sites and conformers are taken to be faster than the step. One calculator jumped between all these structures, which is the likely cause of any warning on its trajectory's energy.", "known_errors": ["Against 15 barriers of small molecules on Ru, Rh, Ir and NiAl, derived from measurements (three are those of functionals that match molecular beams, one of them RPBE), the mean absolute error was 0.41 eV (46% of the mean size) in rev-vdW-DF2, 0.50 (55%) in r²SCAN+rVV10, 0.35 (39%) in optB88-vdW and 0.16 (18%) in RPBE. On average rev-vdW-DF2 put the 7 from the gas 0.56 eV (77%) too low, the 5 splittings on the surface 0.29 eV (31%) too low and the 3 recombinations 0.28 eV (22%) too high. In rev-vdW-DF2, 29 differences between them of over 0.2 eV (0.87 on average) were 58% off, and 86% had the right sign. So rev-vdW-DF2 missed our pass mark (0.2 eV and 25%, with differences under 50% off and 85% right in sign). RPBE met it. Trends between faces are barely tested. No measured case had a halogen, a precursor or a large ligand, or was on Mo or a silicide.", "In all 26 whole reactions that were checked against tabulated enthalpies (of metal halides, carbonyls and RuO₄), all four methods put the way from the gaseous precursor to the film too far uphill, by a mean 1.6 to 1.9 eV a molecule (47% to 57% of the mean size). Their spread doesn't show this error, and how it's shared among the steps is unknown.", "A random 162 steps were searched again on PET-MAD alone, about three times as hard and from another seed. In rev-vdW-DF2 its top was over 0.1 eV lower (about 14% of a typical barrier) in 24, and that much higher in 11. Only 10 of the lower ones were converged saddles that lead to the products, and those were at most 0.5 eV lower.", "As a test of the program alone, VASP made r²SCAN+rVV10 single points on the same structures for 1099 steps of smaller fragments without spin. Its barriers differed from our DFT code's by a mean 0.004 eV (0.6% of their mean size), and by at most 0.03."], "outcome": "On the lowest proposed path DFT couldn't converge this step's saddle, so the barrier is only an estimate, which may be too high or too low. The top is no stationary point: DFT relaxed it with its reacting coordinates held where PET-MAD's path was highest, and with springs on any other bond within the adsorbate that was about to part. Its distances from the slab were held too, as a first relaxation slid away from that point or was otherwise unsound. ", "in_rev-vdW-DF2": {"apart": {"ZrCp2Cl2*": "Cl to 1 Al (×2)", "Al(C2H5)2Cl*": "Al to 4 Al and 1 Zr; C to 1 Al; Cl to 1 Al", "ZrCp2Cl*": "Zr to 1 Al; Cl to 1 Al"}, "at_the_top": {"bonds_to_the_slab_Å": {"Cl22–Al(s)": [2.35], "Cl23–Al(s)": [2.42], "Al24–Al(s)": [2.64, 2.97, 3.15], "Al24–Zr(s)": [2.92], "C25–Al(s)": [2.23]}, "own_bonds_Å": {"Zr1–C2": 2.48, "Zr1–C4": 2.51, "C2–C4": 1.43, "Zr1–C6": 2.51, "C4–C6": 1.41, "Zr1–C8": 2.47, "C6–C8": 1.42, "Zr1–C10": 2.46, "C2–C10": 1.43, "C8–C10": 1.43, "Zr1–C12": 2.45, "Zr1–C14": 2.47, "C12–C14": 1.42, "Zr1–C16": 2.51, "C14–C16": 1.43, "Zr1–C18": 2.52, "C16–C18": 1.42, "Zr1–C20": 2.47, "C12–C20": 1.43, "C18–C20": 1.42, "Zr1–Cl23": 2.61, "Cl22–Al24": 2.55, "Al24–C25": 2.25, "C25–C28": 1.53, "Al24–C32": 1.99, "C32–C35": 1.53}, "bader_charge_e": -1.2, "bader_charges_e": {"Zr1": 1.8, "C2": -0.17, "C4": -0.14, "C6": -0.16, "C8": -0.16, "C10": -0.15, "C12": -0.16, "C14": -0.16, "C16": -0.14, "C18": -0.14, "C20": -0.16, "Cl22": -0.9, "Cl23": -0.82, "Al24": 1.27, "C25": -0.81, "C28": 0.03, "C32": -0.62, "C35": 0.01}, "work_function_eV": {"clean": 4.21, "with_it": 3.54}, "d_band_centre_of_the_bonded_atoms_when_clean_eV": 1.24, "moment_of_the_cell_μB": 0.77, "largest_move_of_a_slab_atom_Å": 0.14, "wavenumbers_cm-1": "99i 30 35 42 49 53 69 71 80 82 89 98 106 114 129 130 137 143 146 160 170 175 201 214 223 255 263 268 279 287 293 295 332 348 352 484 568 588 595 597 598 600 762 770 773 782 798 806 826 827 827 829 861 878 882 891 893 897 925 953 986 993 997 1000 1001 1003 1044 1049 1049 1052 1110 1111 1154 1167 1196 1213 1242 1244 1344 1345 1347 1350 1351 1358 1376 1391 1411 1413 1418 1419 1429 1433 1440 1447 2837 2883 2891 2909 2920 2923 2942 2955 2963 2999 3100 3112 3126 3128 3139 3142 3144 3146 3159 3166", "structure_Å": "Zr1 0.00 0.00 3.74; C2 0.22 -2.07 5.07; H3 -0.64 -2.46 5.63; C4 0.59 -2.44 3.74; H5 0.04 -3.12 3.10; C6 1.77 -1.74 3.41; H7 2.28 -1.80 2.44; C8 2.15 -0.93 4.51; H9 3.03 -0.29 4.56; C10 1.20 -1.15 5.55; H11 1.24 -0.73 6.55; C12 -0.39 1.46 5.66; H13 -0.15 1.13 6.66; C14 -1.65 1.32 5.02; H15 -2.54 0.83 5.42; C16 -1.56 1.97 3.75; H17 -2.35 2.02 2.99; C18 -0.26 2.50 3.61; H19 0.12 3.05 2.75; C20 0.48 2.18 4.79; H21 1.51 2.46 4.99; Cl22 2.52 1.39 2.10; Cl23 -2.06 -1.03 2.51; Al24 4.81 2.27 1.43; C25 4.66 4.33 2.32; H26 5.47 3.99 2.98; H27 5.05 5.35 2.07; C28 3.35 4.52 3.11; H29 3.39 5.39 3.77; H30 3.14 3.64 3.73; H31 2.49 4.64 2.44; C32 5.68 1.35 2.95; H33 6.69 1.79 3.09; H34 5.10 1.63 3.85; C35 5.81 -0.17 2.86; H36 4.85 -0.66 2.61; H37 6.54 -0.46 2.09; H38 6.16 -0.63 3.81; Al(s) 2.48 0.88 -0.19; Al(s) -2.10 -1.36 0.11; Zr(s) 4.92 2.05 -1.48; Al(s) 4.76 4.56 0.11; Al(s) 7.26 3.09 -0.04"}}, "notes": ["Al(C2H5)2* has no energy, as it relaxed to Al(C2H5)* + C2H5*.", "ZrCp2Cl2* is taken as it lands from the gas, with no full bond from its Zr to the slab. A form with one may be much lower, and may be the one in which it lands on another face.", "Whatever has over nine atoms other than H is in a wider cell than the rest. Each energy is taken against its own cell's clean slab."], "run_times": ["a search for a fragment's poses with the learned potential PET-MAD (163 atoms): 2,046 s on 16 vCPUs (AMD EPYC).", "a search for a step's saddles with the learned potential PET-MAD (178 atoms): 3,278 s on 16 vCPUs (AMD EPYC).", "rev-vdW-DF2 search for a saddle and its ends in our DFT code, with the learned potential PET-MAD choosing the steps, 3 runs (178 atoms): 4,065 to 12,455 s each on 16 vCPUs (AMD EPYC, Intel Xeon).", "rev-vdW-DF2 relaxation of a slab in our DFT code (140 atoms): 65 s on 16 vCPUs (AMD EPYC).", "rev-vdW-DF2 single point on a slab in our DFT code, with a search for lower electronic states, 3 runs (140 to 178 atoms): 54 to 376 s each on 16 vCPUs (AMD EPYC).", "r²SCAN+rVV10 single point on a slab in our DFT code, with a search for lower electronic states, 2 runs (140 to 178 atoms): 318 to 1,668 s each on 16 vCPUs (Intel Xeon).", "optB88-vdW single point on a slab in our DFT code, with a search for lower electronic states, 2 runs (140 to 178 atoms): 87 to 535 s each on 16 vCPUs (Intel Xeon).", "RPBE single point on a slab in our DFT code, with a search for lower electronic states, 2 runs (140 to 178 atoms): 33 to 231 s each on 16 vCPUs (AMD EPYC).", "searches for saddles and their ends with a learned potential, and not DFT (178 atoms): 40 s on one shared H100.", "rev-vdW-DF2 relaxation of a held top in our DFT code, with the learned potential PET-MAD choosing the steps, 2 runs (178 atoms): 259 to 1,129 s each on 16 vCPUs (AMD EPYC, Intel Xeon).", "rev-vdW-DF2 force constants of an adsorbate by finite differences in our DFT code, 7 runs (178 atoms): 1,604 to 4,741 s each on 16 vCPUs (AMD EPYC, Intel Xeon)."]}